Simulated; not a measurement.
{"formula": "AgBr", "space_group": "Fm-3m", "property": "an insulator's gap by self-consistent GW, with excitons in the screening", "method": {"name": "QSGW with the vertex, starting from the crystal as relaxed in r²SCAN", "program": "VASP 6.6.1; our DFT code", "as_run": ["QSGW with the vertex, by VASP on top of our DFT code's G₀W₀, on the structure that r²SCAN relaxed in our DFT code, without spin–orbit coupling or phonons. Starting from HSE06, the levels and orbitals are iterated in both G and the screening, first plainly and then with the attraction between electrons and holes in the screening."], "by_quantity": ["band gap, least direct gap: QSGW with the vertex"], "in_general": "Quasiparticle self-consistent GW, with a vertex that adds the attraction between electrons and holes to its screening, and so removes most of plain QSGW's excess. A like method missed measured gaps by 0.3 eV on average over 101 crystals (Großmann and colleagues, 2025). Spin–orbit coupling and phonons, which both narrow gaps, are left out. Our DFT code calculates the first step and VASP the further cycles. Our own scripts extrapolate the first step in plane waves and k-points, add the cycles' change, corrected for their coarse mesh, and interpolate onto denser bands.", "caveats": ["The vertex's step is from 27 k-points, with 9 filled bands and 41 empty ones. The numerical error is about ±0.15 eV, its largest part from the vertex's bands and cycles."]}, "notes": ["QSGW with the vertex, by VASP on top of our DFT code's G₀W₀, on the structure that r²SCAN relaxed in our DFT code, without spin–orbit coupling or phonons. Starting from HSE06, the levels and orbitals are iterated in both G and the screening, first plainly and then with the attraction between electrons and holes in the screening.", "The attraction between electrons and holes makes the electrons screen more strongly, and that is what narrows the gap."], "values": {"band_gap_by_QSGW_with_the_vertex_in_eV": 2.67, "least_direct_gap_by_QSGW_with_the_vertex_in_eV": 4.33}, "structure": {"cell": {"a": 5.785}, "sites": [["Ag", "4a", 0, 0, 0], ["Br", "4b", 0.5, 0.5, 0.5]], "relaxed_in": "r²SCAN", "starting_structure": "a measured one from the Crystallography Open Database"}, "notes_on_the_results": {"notes": ["Band gap by QSGW with the vertex: 2.67 eV, indirect, from L to Γ. The least direct gap is 4.33 eV, at a point near k = (0.06, 0.06, 0). Here k is in the reciprocal axes of the conventional cell.", "Between the two edge states HSE06 gives a gap of 2.03 eV, one step of GW from it gives 2.57, QSGW gives 3.17 and QSGW with the vertex gives 2.67."], "on_the_method": {"uncertainty_of_the_calculation": {"band gap": "0.15 eV"}}}, "run_times": {"this_calculation": ["Our DFT code, G₀W₀@HSE06 quasiparticle energies with their ground state, 2 runs (2 atoms, 123 bands, 100 eV screening cutoff): 31 s (128 k-points) and 1.9 min (7×7×7 k-mesh) on 4 vCPUs (Intel Xeon).", "Our DFT code, G₀W₀@r²SCAN quasiparticle energies with their ground state, 4 runs (2 atoms, 2×2×2 k-mesh): from 2 s (123 bands, 100 eV screening cutoff) to 2.5 min (1,634 bands, 600 eV screening cutoff) on 4 vCPUs (Intel Xeon), summing to 3.6 min.", "Our DFT code, r²SCAN single point with band energies, 2 runs (2 atoms, 6×6×6 k-mesh): 1 s (bands at 19 k-points) and 1 s (bands at 3 k-points) on 4 vCPUs (Intel Xeon)."]}}